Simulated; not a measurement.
{"formula": "Y2Co", "space_group": "Pnma", "property": "relaxed structure and formation energy", "method": {"name": "r²SCAN", "program": "dft", "known_error": "On magnetic metals in our tests, it missed measured formation enthalpies by 0.08 eV per atom and volumes by 2% on average. Its competing phases and elements may have used any of our builds. Put on one zero, their energies agreed within 0.13 meV per atom in nine of ten, but about one magnetic run in fifty ended in another state."}, "notes": ["A learned potential took the relaxation's first steps, and DFT finished it. No distortion of lower symmetry was looked for, except any that an order of spins or orbitals brings, so the crystal may be unstable against one.", "The hull is built from a list of measured and predicted phases of these elements, in the same method. Most of those were relaxed by a learned potential and then loosely by DFT, which in a few left the potential's cell as it was.", "In our tests the cohesive energies of 22 transition metals missed by 0.4 eV per atom on average, and a compound carries its elements' errors in proportion.", "The states at the Fermi level are averaged over about 0.1 eV.", "A label such as Y1 counts that element's sites, in the structure's order.", "The formation energy is relative to hcp Y (ferromagnetic in r²SCAN, unlike the real metal; the moments lower that metal by about 40 meV per Y atom) and ferromagnetic fcc Co (lower in r²SCAN than its usual form).", "r²SCAN puts the magnetic metals Cr, Fe and Co too low in energy beside many of their compounds, so one that has been made can seem unstable, most of all where that element is among its competing phases. In our tests, the formation energies of CoSb, Co₂P, Zr₂Co, HfCo₂, FeGe, FeSi and Cr₃Si lay about 0.1 to 0.2 eV per atom above measured ones, but those of Pt's alloys with Cr or Fe (CrPt₃, FePt, FePt₃ and Fe₃Pt) lay about as far below.", "r²SCAN can give a metal moments that are too large, or that the real one lacks, and can choose the wrong order."], "structure": {"cell": {"a": 6.903, "b": 4.791, "c": 8.491}, "sites": [["Y", "4c", 0.0135, 0.25, 0.1643], ["Y", "4c", 0.1404, 0.25, 0.5873], ["Co", "4c", 0.239, 0.25, 0.9158]], "relaxed_in": "r²SCAN", "before_relaxation": {"source": "a calculated one from the Alexandria database", "space_group": "Pnma", "cell": {"a": 6.962, "b": 4.72, "c": 8.47}, "sites": [["Y", "4c", 0.0164, 0.25, 0.1628], ["Y", "4c", 0.1391, 0.25, 0.5851], ["Co", "4c", 0.2429, 0.25, 0.9107]]}}, "values": {"formation_energy_eV_per_atom": 0.041, "energy_above_hull_meV_per_atom": 118, "cohesive_energy_eV_per_atom": 4.28, "band_gap_eV": 0.0, "states_at_fermi_level_per_eV_per_atom": 1.07, "unenhanced_sommerfeld_coefficient_mJ_per_K2_per_mol_of_atoms": 2.52, "density_g_per_cm3": 5.6, "volume_Å3_per_atom": 23.4, "magnetic_order": "antiferromagnetic", "kind_of_order_is_decided_in_this_method": true, "net_moment_μB_per_formula_unit": 0.0, "dimensions_of_bonding": 3, "is_polar": false, "nearest_neighbours_Å": {"Y–Co": 2.62}, "neighbours": {"Y1": "3 Co (1 at 2.62 and 2 at 3.04 Å) and 10 Y at 3.35 to 3.75 Å [2 more Co at 3.64 Å]", "Y2": "4 Co (1 at 2.77, 1 at 2.87 and 2 at 2.92 Å) and 8 Y at 3.35 to 3.70 Å", "Co": "7 Y at 2.62 to 3.04 Å"}, "lowest_mixture_of_other_formulas": [{"formula": "YCo", "space_group": "R-3m", "share_of_atoms": 0.667, "formation_energy_eV_per_atom": -0.116, "structure_is_from": "the Materials Project"}, {"formula": "Y", "share_of_atoms": 0.333}], "energy_above_that_mixture_meV_per_atom": 118}, "notes_on_the_results": {"notes": ["Another structure of this formula, one from Alexandria in space group C2/m, lies 93 meV per atom below the crystal. That structure has a formation energy of −0.052 eV per atom and 25.1 Å³ per atom, and is listed with 6 atoms in its primitive cell. On its own mesh of k-points, that structure's gap is zero in r²SCAN."]}, "run_times": {"relaxation_and_ground_state": ["The learned potential PET-OMat, first guess at the structure, which DFT may not use (12 atoms): 12 s on 4 vCPUs (AMD EPYC).", "r²SCAN single point, 17 runs (12 atoms): from 17 s (120 k-points, light settings) to 91 s (120 k-points, spin-polarised, light settings) on 4 vCPUs (Intel Xeon), summing to 14 min.", "r²SCAN single point, 9 runs: from 12 s (12 atoms, 150 k-points, spin-polarised, light settings) to 76 s (12 atoms, 320 k-points, spin-polarised) on 16 vCPUs (Intel Xeon), summing to 5.2 min.", "r²SCAN relaxation, 4 runs (12 atoms, 144 k-points, spin-polarised): from 45 s to 62 s (both of those: 7 steps) on 16 vCPUs (Intel Xeon), summing to 3.6 min.", "r²SCAN single point with band energies (12 atoms, 320 k-points, bands at 162 k-points, spin-polarised): 87 s on 16 vCPUs (Intel Xeon).", "Together these used 3.7 vCPU-hours."]}}